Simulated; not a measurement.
{"material": "amorphous Ge₂₀Sb₁₃Te₆₇", "nominal_atomic_percent": {"Ge": 20.0, "Sb": 13.0, "Te": 67.0}, "how_its_cells_were_made": "A learned potential (a NEP) cooled 6 melts of about 100 atoms (starting temperature 1200 K) at 0.7 to 2.1 K/ps, under 0.3 GPa, and another, PET-MAD, annealed them. VASP, in r²SCAN+rVV10 without spin, then relaxed each glass's atoms and volume at 0 K. The melts were cooled under a load, which was chosen to bring six trial glasses near their measured densities. So fast a quench leaves more disorder than a real glass has, and the composition may really crystallise or unmix.", "remarks": ["Some of these results are doubtful; see the notes after them."], "cells": 5, "density": {"method": "The volume that VASP's r²SCAN+rVV10 gave after the learned potential's quench.", "known_error": "It was about 4% under the measured density in 32 chalcogenide glasses and films.", "g_per_cm3": 5.66}, "thermal_conductivity": {"method": "Calculated by the harmonic theory of Allen and Feldman, in r²SCAN+rVV10 without spin, by our plane-wave PAW DFT code. That relaxed each cell's atoms again at its volume, to 0.003 eV/Å, and found its force constants by perturbation theory, at 300 eV and Γ. They were interpolated to 4×4×4 wavevectors, with the long-ranged forces of the Born charges. Those forces are left out in cells 1, 2, 3 and 5, where the filled and empty levels at that k-point, which may be a defect's, lie within 0.5 eV, and the levels there are smeared by 0.05 eV. A mode's diffusivity sums its couplings to the others by the heat flux, and we gave that sum's delta function a Gaussian's standard deviation of 0.27 to 0.29 meV, which is four spacings of the lower half of the modes. The modes have Bose–Einstein statistics, and the structure is frozen at every temperature. Anharmonicity, the long free paths of sound waves, any electrons' heat and a film's interfaces are left out.", "known_error": "It usually reads low, and it failed its check on changes. For about 35 chalcogenide glasses and films at room temperature, it gave a median of about 0.75 of the measured value, and 0.6 to 1.15 for eight in ten. Most bulk selenides read about 0.7, as did Ge₂Sb₂Te₅, the best-measured film, while one laboratory's films and two Te-rich glasses mostly read high. It followed the changes among bulk Ge–Ga–Se glasses, but among like tellurides it did worse than assuming none. Other temperatures are unchecked, and many such glasses soften or crystallise below 600 K.", "numerical_tests": "In tests on about ten chalcogenide cells, another k-point moved the value at 300 K by up to 4%, and the recommended 500 eV by about 1% at most. Leaving out the Born charges' forces lowered it by 2 to 6%. VASP's force constants, with our own sum, gave 7% more in one cell. Twice the atoms moved GeSe₂'s by −1 ± 3%.", "cautions": ["Some of these results are doubtful; see the notes after them."], "at_300_k_w_per_m_k": 0.156, "its_standard_error_over_the_cells": 0.004, "by_cell_at_300_k_w_per_m_k": {"1": 0.163, "2": 0.162, "3": 0.164, "4": 0.151, "5": 0.142}, "thermal_diffusivity_at_300_k_mm2_per_s": 0.131, "by_temperature_w_per_m_k": {"100 K": 0.147, "150 K": 0.153, "200 K": 0.155, "250 K": 0.156, "300 K": 0.156, "400 K": 0.157, "500 K": 0.157, "600 K": 0.157}, "notes_on_the_results": {"cautions": ["In cells 2, 3 and 5, some interpolated modes away from Γ are imaginary, and are left out.", "In cell 2, halving or doubling the Gaussian changes the value at 300 K by 15%.", "In cell 2, halving or doubling the Gaussian changes the value at 100 K by 16%."]}}, "minimum_thermal_conductivity": {"method": "Cahill and Pohl's formula, for comparison, with the speeds of sound from Voigt's averages of VASP's r²SCAN+rVV10 elastic constants. For those a learned potential proposed how the ions follow a strain.", "known_error": "It reads high. For about 35 chalcogenides, the value at 300 K was a median 1.3 times the measured one, and 1.1 to 2.1 for eight in ten. Such cells' Young's moduli average about 14% under the measured ones, so the speeds are probably a little low.", "longitudinal_and_transverse_speeds_km_per_s": [2.33, 1.26], "at_300_k_w_per_m_k": 0.25, "at_high_temperature_w_per_m_k": 0.26}, "thermodynamics": {"method": "Our harmonic sums over the same r²SCAN+rVV10 modes of our DFT code, at constant volume.", "known_error": "They weren't checked against measurements. They leave out anharmonicity, expansion, the glass transition and the configurational entropy.", "heat_capacity_j_per_g_k": {"100 K": 0.177, "150 K": 0.196, "200 K": 0.204, "250 K": 0.208, "300 K": 0.21, "400 K": 0.212, "500 K": 0.213, "600 K": 0.214}, "vibrational_entropy_at_300_k_j_per_k_and_mole_of_atoms": 48.9, "zero_point_energy_mev_per_atom": 18.3}, "vibrations": {"method": "Our sums over the same harmonic r²SCAN+rVV10 modes and Allen–Feldman diffusivities of our DFT code, with the cells pooled. A participation ratio is 1 where all atoms share a mode's energy equally.", "known_error": "They weren't checked against measurements. In four cells of various glasses, VASP's wavenumbers agreed within about 5 cm⁻¹ (root mean square). So small a cell describes the lowest band poorly, and overstates a localised mode's participation ratio.", "columns": ["per cent of the modes", "their mean diffusivity in mm²/s", "per cent of the conductivity at 300 K", "their mean participation ratio at Γ", "per cent of the infrared intensity at Γ, by the Born charges of cell 4"], "by_wavenumber_per_cm": {"0 to 20": [3.3, 0.58, 14.7, 0.41, 1.3], "20 to 40": [12.2, 0.278, 26.4, 0.48, 5.0], "40 to 60": [16.3, 0.192, 24.3, 0.5, 9.2], "60 to 80": [15.8, 0.14, 17.1, 0.45, 11.0], "80 to 100": [10.6, 0.087, 7.1, 0.3, 13.5], "100 to 120": [7.0, 0.056, 3.0, 0.19, 14.5], "120 to 140": [8.4, 0.049, 3.1, 0.21, 16.1], "140 to 160": [9.0, 0.039, 2.6, 0.19, 10.6], "160 to 180": [7.3, 0.021, 1.2, 0.12, 5.6], "180 to 200": [3.2, 0.007, 0.2, 0.05, 3.9], "200 to 220": [4.3, 0.007, 0.2, 0.04, 6.7], "220 to 240": [2.4, 0.003, 0.1, 0.03, 1.9], "240 to 260": [0.3, 0.001, 0.0, 0.03, 0.7]}}, "notes_on_the_results": {"remarks": ["2 of the 6 melts showed Bragg peaks at first, and ended amorphous only when cooled again, faster.", "1 of the 6 melts ended with crystallites or stacked layers, and is left out."]}, "run_times": ["r²SCAN+rVV10 relaxation, perturbation theory and Allen–Feldman sums in our DFT code, 4 runs (98 to 102 atoms): 959 to 3,233 s each on 16 vCPUs (AMD EPYC).", "r²SCAN+rVV10 relaxation, perturbation theory with a field and Allen–Feldman sums in our DFT code (98 atoms): 959 s on 16 vCPUs (AMD EPYC)."]}